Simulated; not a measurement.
{"series": "A radical breaks one of a surface atom's bonds (the etchant: CF₃; the surface: amorphous SiO₂ with 4.1 F per nm²; the site: 1; the bond: to *O (a back bond); the atom's end groups: F₂; the atom's bonds to the solid: 2; the earlier steps: 1 × HF)", "what_changes": "the atom that the radical attacks", "about": "These values are gathered from the members' own records, and the series may have further members that aren't given here. A pair of members is compared in the methods that have both. The methods disagree on it if two put it in opposite orders, each by more than any stated margin, and it's otherwise too close to tell if one is within that margin. Signs are counted likewise. A percentage is null where the mean size is within the margin. Agreement between methods doesn't show that they're right.", "quantities": [{"quantity": "the barrier from the lowest earlier minimum on the surface to the saddle, in eV"}, {"quantity": "the largest rise on the whole way from the reactants to the products, any desorption included, in eV"}, {"quantity": "the saddle's energy from the gas, in eV"}, {"quantity": "the adsorption energy, in eV", "methods_and_checks": ["Plane-wave PAW DFT on slabs in the DFT code, with no zero-point terms. A learned potential proposed the structures, r²SCAN+rVV10 converged them, and any other method is a single point on those. For five abstractions of H from silanes and germane by H or Br atoms in the gas, whose measured activation energies are 0.03 to 0.22 eV, r²SCAN+rVV10 and HSE06-D3(BJ) gave no barrier, and CCSD(T) on r²SCAN+rVV10's paths was 67% too low, so all missed our mark. The highest step of one atom's removal didn't predict the measured activation energies of eight whole etches of Si and SiO₂, and missed our mark. Three of those, all by halogens or their atoms, had a stage for which no path to a stable product was found, and the other five were off by 0.8 eV on average (about 80%). RPBE has no dispersion term, so can put a state that dispersion binds, as it does a large adsorbed molecule, far too high. The methods' agreement is therefore also counted without it. A value “on a cluster” is a hybrid's on the slab, corrected to the named method on a cluster that is cut from it, and so isn't independent of that hybrid's."], "members": [{"member": "its neighbour", "note": "Its own record lists a doubt.", "r²SCAN+rVV10": -0.35, "CCSD(T) on a cluster": -0.3, "HSE06-D3(BJ)": -0.22, "rev-vdW-DF2": -0.23, "RPBE": 0.27, "ωB97M-V": -0.31}, {"member": "the reacting one", "note": "Its own record lists a doubt.", "r²SCAN+rVV10": -0.35, "CCSD(T) on a cluster": -0.23, "HSE06-D3(BJ)": -0.21, "rev-vdW-DF2": -0.23, "RPBE": 0.27, "ωB97M-V on a cluster": -0.23}], "agreement": {"margin": 0.03, "all methods but CCSD(T) on a cluster and RPBE and ωB97M-V on a cluster": {"on_each_member's_sign": {"agree": 2, "disagree": 0}, "on_each_pair's_order": {"agree": 0, "disagree": 0, "too_close_to_tell": 1}}, "all methods": {"on_each_member's_sign": {"agree": 0, "disagree": 2}, "on_each_pair's_order": {"agree": 0, "disagree": 0, "too_close_to_tell": 1}}, "HSE06-D3(BJ) against r²SCAN+rVV10": {"on_each_member's_sign": {"agree": 2, "disagree": 0}, "on_each_pair's_order": {"agree": 0, "disagree": 0, "too_close_to_tell": 1}, "mean_difference": 0.135, "mean_absolute_difference_as_percent_of_the_mean_size": 38.6, "mean_absolute_difference_in_changes_between_members_as_percent_of_their_mean_size": null}, "rev-vdW-DF2 against r²SCAN+rVV10": {"on_each_member's_sign": {"agree": 2, "disagree": 0}, "on_each_pair's_order": {"agree": 0, "disagree": 0, "too_close_to_tell": 1}, "mean_difference": 0.12, "mean_absolute_difference_as_percent_of_the_mean_size": 34.3, "mean_absolute_difference_in_changes_between_members_as_percent_of_their_mean_size": null}, "CCSD(T) on a cluster against r²SCAN+rVV10": {"on_each_member's_sign": {"agree": 2, "disagree": 0}, "on_each_pair's_order": {"agree": 0, "disagree": 0, "too_close_to_tell": 1}, "mean_difference": 0.085, "mean_absolute_difference_as_percent_of_the_mean_size": 24.3, "mean_absolute_difference_in_changes_between_members_as_percent_of_their_mean_size": null}, "RPBE against r²SCAN+rVV10": {"on_each_member's_sign": {"agree": 0, "disagree": 2}, "on_each_pair's_order": {"agree": 0, "disagree": 0, "too_close_to_tell": 1}, "mean_difference": 0.62, "mean_absolute_difference_as_percent_of_the_mean_size": 177.1, "mean_absolute_difference_in_changes_between_members_as_percent_of_their_mean_size": null}}}, {"quantity": "the reaction energy, in eV", "methods_and_checks": ["Plane-wave PAW DFT on slabs in the DFT code, with no zero-point terms. A learned potential proposed the structures, r²SCAN+rVV10 converged them, and any other method is a single point on those. For five abstractions of H from silanes and germane by H or Br atoms in the gas, whose measured activation energies are 0.03 to 0.22 eV, r²SCAN+rVV10 and HSE06-D3(BJ) gave no barrier, and CCSD(T) on r²SCAN+rVV10's paths was 67% too low, so all missed our mark. The highest step of one atom's removal didn't predict the measured activation energies of eight whole etches of Si and SiO₂, and missed our mark. Three of those, all by halogens or their atoms, had a stage for which no path to a stable product was found, and the other five were off by 0.8 eV on average (about 80%). RPBE has no dispersion term, so can put a state that dispersion binds, as it does a large adsorbed molecule, far too high. The methods' agreement is therefore also counted without it. A value “on a cluster” is a hybrid's on the slab, corrected to the named method on a cluster that is cut from it, and so isn't independent of that hybrid's."], "members": [{"member": "its neighbour", "note": "Its own record lists a doubt.", "r²SCAN+rVV10": 0.97, "CCSD(T) on a cluster": 1.06, "HSE06-D3(BJ)": 1.13, "rev-vdW-DF2": 0.95, "RPBE": 1.62, "ωB97M-V": 0.98}, {"member": "the reacting one", "note": "Its own record lists a doubt.", "r²SCAN+rVV10": 2.23, "CCSD(T) on a cluster": 2.43, "HSE06-D3(BJ)": 2.33, "rev-vdW-DF2": 2.16, "RPBE": 2.44, "ωB97M-V on a cluster": 2.23}], "agreement": {"margin": 0.03, "all methods but CCSD(T) on a cluster and RPBE and ωB97M-V on a cluster": {"on_each_member's_sign": {"agree": 2, "disagree": 0}, "on_each_pair's_order": {"agree": 1, "disagree": 0}}, "all methods": {"on_each_member's_sign": {"agree": 2, "disagree": 0}, "on_each_pair's_order": {"agree": 1, "disagree": 0}}, "HSE06-D3(BJ) against r²SCAN+rVV10": {"on_each_member's_sign": {"agree": 2, "disagree": 0}, "on_each_pair's_order": {"agree": 1, "disagree": 0}, "mean_difference": 0.13, "mean_absolute_difference_as_percent_of_the_mean_size": 8.1, "mean_absolute_difference_in_changes_between_members_as_percent_of_their_mean_size": 4.8}, "rev-vdW-DF2 against r²SCAN+rVV10": {"on_each_member's_sign": {"agree": 2, "disagree": 0}, "on_each_pair's_order": {"agree": 1, "disagree": 0}, "mean_difference": -0.045, "mean_absolute_difference_as_percent_of_the_mean_size": 2.8, "mean_absolute_difference_in_changes_between_members_as_percent_of_their_mean_size": 4.0}, "CCSD(T) on a cluster against r²SCAN+rVV10": {"on_each_member's_sign": {"agree": 2, "disagree": 0}, "on_each_pair's_order": {"agree": 1, "disagree": 0}, "mean_difference": 0.145, "mean_absolute_difference_as_percent_of_the_mean_size": 9.1, "mean_absolute_difference_in_changes_between_members_as_percent_of_their_mean_size": 8.7}, "RPBE against r²SCAN+rVV10": {"on_each_member's_sign": {"agree": 2, "disagree": 0}, "on_each_pair's_order": {"agree": 1, "disagree": 0}, "mean_difference": 0.43, "mean_absolute_difference_as_percent_of_the_mean_size": 26.9, "mean_absolute_difference_in_changes_between_members_as_percent_of_their_mean_size": 34.9}}}]}